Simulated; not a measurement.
{"formula": "LaMoN3", "space_group": "C2/c", "property": "refractive index and optical absorption", "method": {"name": "r²SCAN by independent particles, moved to HSE06's gap, without excitons, local fields, phonons or spin–orbit coupling", "program": "dft", "known_error": "In our tests on 54 crystals with direct gaps over 1.2 eV, it missed the refractive index measured below the gap by 3% on average, while Abbe numbers were about a quarter too high, and absorption near the edge was often only half the measured."}, "notes": ["r²SCAN misplaces the f levels of La, so the transitions from or to them are unreliable.", "The onsets share the error of HSE06's gap. In our tests on 150 semiconductors to which it gave 1 to 4 eV, HSE06 missed the measured gap by 0.3 eV on average, and was up to about 1 eV too narrow in ionic ones.", "Coordinates of k are in the reciprocal axes of the conventional cell.", "The remaining notes are on the crystal's structure and ground state.", "The gap in r²SCAN is typically 20 to 30% too narrow, by our tests."], "values": {"refractive_index_at_long_wavelengths": 2.68, "electronic_permittivity": 7.18, "refractive_index_at_589_nm": 2.89, "refractive_index_at_589_nm_by_polarisation": {"at 30° from a": 2.76, "along b": 2.84, "at 48° from c": 3.07}, "birefringence_at_long_wavelengths": 0.259, "birefringence_at_589_nm": 0.313, "abbe_number": 9.3, "onset_of_direct_absorption_at_1_per_μm_eV": 3.12, "onset_above_band_gap_eV": 0.02, "onset_of_direct_absorption_at_10_per_μm_eV": 3.25, "direct_absorption_at_589_nm_per_μm": 0, "efficiency_of_an_ideal_solar_cell_0.5_μm_thick_by_direct_absorption_percent": 3.3}, "structure": {"cell": {"a": 10.797, "b": 10.099, "c": 6.294, "beta": 107.72}, "sites": [["La", "4e", 0, 0.0927, 0.25], ["La", "4e", 0, 0.6833, 0.25], ["Mo", "8f", 0.2093, 0.4102, 0.2539], ["N", "8f", 0.1149, 0.112, 0.6545], ["N", "8f", 0.1333, 0.2594, 0.1453], ["N", "8f", 0.1506, 0.4778, 0.4986]], "relaxed_in": "r²SCAN", "starting_structure": "a calculated one from the Materials Project"}, "ground_state": {"method": "r²SCAN", "program": "dft", "energy_above_hull_meV_per_atom": 0, "magnetic_order": "none"}, "notes_on_the_results": {"notes": ["Every transition is moved up by 0.67 eV, which makes the least direct gap 3.12 eV, as in HSE06. The band gap in HSE06 is 3.09 eV, and without phonons nothing is absorbed between the two.", "The transition across r²SCAN's least direct gap, at a point near k = (0.89, 0, −0.12), is weak: its Kane energy 2|p|²/m is 0.76 eV, as a mean over polarisations. The first transition at that point whose mean Kane energy is 1 eV or more lies 0.95 eV higher.", "Some polarisation reaches 1 per μm at 3.12 eV, and at 3.21 eV all of them do, a spread of 0.09 eV. The first polarisation lies at 5° from c and the last nearly perpendicular to the bc plane, 89° apart.", "Up to 10 eV, the mean ε₂, smoothed, has a peak of 10 at 4.4 eV.", "Sunlight (AM1.5G) offers 1.4 mA/cm² above the band gap of 3.09 eV, of which a film 500 nm thick on a mirror, with no reflection at its front, absorbs 1.3. With only the radiative loss of a perfect absorber with that gap, a film's efficiency would be 3.3%."]}, "run_times": {"this_property": ["HSE06 single point with band energies (20 atoms, 36 k-points, bands at 10 k-points): 53 s on 16 vCPUs (AMD EPYC).", "r²SCAN single point with independent-particle optics, 2 runs (20 atoms, 48 k-points): 29 s (1 k-point for the optics, 98 empty bands) and 15 min (135 empty bands) on 4 vCPUs (AMD EPYC).", "Together these used 76 vCPU-minutes."]}}